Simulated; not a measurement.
{"formula": "CoGeRuO6", "space_group": "P-31c", "property": "orbital make-up of the electronic states", "method": {"name": "r²SCAN+U (U = 2.3 eV on Co), with Löwdin's projections of the states", "program": "our DFT code", "known_error": "In our tests on eleven compounds of Cr to Ni, VASP's U, which acts on other orbitals than our DFT code's, gave the d states 1 to 9 points more of the valence edge, in one made the lowest empty state another band's, and moved the d states' centre up by up to 0.4 eV and the anion's p down by up to 0.6 in the five where those were compared, while another choice of orbitals often changes a share by 10 to 60% of itself."}, "notes": ["Our DFT code projects the states on free atoms' orbitals, made orthogonal by Löwdin's method, and our own script averages over energy, so counts and shares are approximate.", "A shell's centre is the mean energy of the middle 80% of its filled states, over all its element's atoms, and its marks are the means around their 10% and 90% points. Its count includes its share of the bonds, so a formally empty shell has one too.", "What a shell has below the lowest energy that is counted, as in the 2s bands of N, O and F, is left out, so its count can be short.", "Energies are from the Fermi level, and states are counted down to −12 eV, or −17 for Ge 4s. A shell may have gaps between its marks, so its centre is a mean and needn't be a level. Weight in a distant band can pull a mark far out, and the centre too.", "The U lowers the filled states of the shell that it acts on and raises the empty ones, so these figures depend on its size.", "Densities of states are of both spins, and are converged to about 5%, except beside narrow peaks and in dips. Those at the Fermi level are averaged over about 0.1 eV, so beside a steep edge they take in its tail.", "The rest of the states lies in shells that aren't named, such as most elements' outer s, or in no orbital, as between the atoms. Most metals' empty p shells aren't projected on, so their neighbours' counts and shares take in part of that weight.", "The remaining notes are on the crystal's structure and ground state.", "r²SCAN+U can choose the wrong magnetic order, or give one to a crystal that really has none."], "caution": "The crystal's structure or ground state is in some doubt; see the notes after the results.", "structure": {"cell": {"a": 4.956, "c": 8.634}, "sites": [["Co", "2b", 0, 0, 0], ["Ge", "2c", "1/3", "2/3", 0.25], ["Ru", "2d", "2/3", "1/3", 0.25], ["O", "12i", 0.0054, 0.3557, 0.1315]], "relaxed_in": "r²SCAN+U (U = 2.3 eV on Co)", "starting_structure": "a calculated one from the Alexandria database"}, "values": {"filled_shells": {"Co 3d": {"electrons_per_atom": 7.1, "centre_eV": -3.01, "lower_mark_eV": -5.7, "upper_mark_eV": -0.7}, "Ge 4s": {"electrons_per_atom": 0.6, "centre_eV": -7.87, "lower_mark_eV": -8.6, "upper_mark_eV": -3.7}, "Ge 4p": {"electrons_per_atom": 0.8, "centre_eV": -5.43, "lower_mark_eV": -7.0, "upper_mark_eV": -2.6}, "Ru 4d": {"electrons_per_atom": 5.5, "centre_eV": -4.52, "lower_mark_eV": -7.0, "upper_mark_eV": -0.8}, "O 2p": {"electrons_per_atom": 4.9, "centre_eV": -3.5, "lower_mark_eV": -6.7, "upper_mark_eV": -1.0}}, "states_at_the_fermi_level_per_eV_per_atom": 0.35, "mean_states_per_eV_per_atom_in_ranges_from_the_fermi_level": {"−1.5 to 0 eV": 0.59, "−0.3 to 0 eV": 0.36, "0 to 0.3 eV": 0.29, "0 to 1.5 eV": 0.29}, "shares_at_the_fermi_level_percent": {"O 2p": 57, "Ru 4d": 25, "Co 3d": 15, "Ge 4p": 1, "the rest": 2}, "states_at_the_fermi_level_per_eV_per_atom_of_its_element": {"Co 3d": 0.48, "Ge 4s": 0.008, "Ge 4p": 0.017, "Ru 4d": 0.81, "O 2p": 0.3}}, "ground_state": {"method": "r²SCAN+U", "program": "our DFT code", "energy_above_hull_meV_per_atom": 99, "magnetic_order": "ferrimagnetic"}, "notes_on_the_results": {"notes": ["Within 1.5 eV of the Fermi level the density of states, per eV and atom and averaged over about 0.1 eV, is highest (0.94) at −0.90 eV. Within 1.5 eV of the Fermi level it is lowest (0.10) at +0.50 eV.", "The remaining notes are on the crystal's structure and ground state.", "The Co and Ru ions lie on a symmetry axis and, by a rough count from the net moment, may have their d level partly filled, and no run started from a Jahn–Teller distortion that alternates from ion to ion. So r²SCAN+U could have missed a gap that needs such a distortion, or an order of the orbitals or charges.", "The electrons with a U may settle in several states, and this is the lowest that a search found in this cell.", "The crystal comes out as a metal with its U, which suits insulators: a U favours moments, and an order of charges or orbitals that would open a gap can be missed.", "The ground state leaves out spin–orbit coupling, which is strong on Ru, and can change or remove the moments, and with them the order and any gap."]}, "run_times": {"this_property": ["Our DFT code, r²SCAN+U single point with density of states (18 atoms, 256 k-points, 1,800-point k-mesh for the density of states, spin-polarised): 53 s on 16 vCPUs (AMD EPYC)."]}}